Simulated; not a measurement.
{"series": "Loss of NMe2 from Sn(NMe2)ₙ(OH)₄₋ₙ as a radical, in the gas", "what_changes": "the number of NMe2 ligands, n", "about": "These values are gathered from the members' own records, and the series may have further members that aren't given here. A pair of members is compared in the methods that have both. The methods disagree on it if two put it in opposite orders, each by more than any stated margin, and it's otherwise too close to tell if one is within that margin. Signs are counted likewise. A percentage is null where the mean size is within the margin. Agreement between methods doesn't show that they're right.", "quantities": [{"quantity": "the reaction's enthalpy at 298 K, in kJ/mol", "methods_and_checks": ["Single points, in Gaussian bases, on PBE0-D3(BJ) structures, with shared vibrational and spin–orbit terms. CCSD(T) is in a triple-zeta basis, with MP2's correction to quadruple zeta. A member may never have been made. The check that follows covers only the members that are marked as within it. On 36 measured main-group bond enthalpies (nearly all to H, halogens or alkyls, and none of them to Ga or In), ωB97M-V is off by a mean of 10 kJ/mol (3.1%), and passes the marks that were set beforehand."], "members": [{"member": "Sn(NMe2)(OH)3", "ωB97M-V": 245.3, "PBE0-D3(BJ)": 230.3, "r²SCAN-D4": 212.7, "ωB97M(2)": 256.4, "CCSD(T)": 260.0}, {"member": "Sn(NMe2)3(OH)", "ωB97M-V": 237.2, "PBE0-D3(BJ)": 210.3, "r²SCAN-D4": 179.9, "ωB97M(2)": 244.4, "CCSD(T)": 244.3}, {"member": "Sn(NMe2)4", "ωB97M-V": 238.3, "PBE0-D3(BJ)": 210.8, "r²SCAN-D4": 179.6, "ωB97M(2)": 243.9, "CCSD(T)": 243.3}], "agreement": {"margin": 4.0, "all methods": {"on_each_member's_sign": {"agree": 3, "disagree": 0}, "on_each_pair's_order": {"agree": 2, "disagree": 0, "too_close_to_tell": 1}}, "PBE0-D3(BJ) against ωB97M-V": {"on_each_member's_sign": {"agree": 3, "disagree": 0}, "on_each_pair's_order": {"agree": 2, "disagree": 0, "too_close_to_tell": 1}, "mean_difference": -23.1, "mean_absolute_difference_as_percent_of_the_mean_size": 9.6, "mean_absolute_difference_in_changes_between_members_as_percent_of_their_mean_size": 154.3}, "r²SCAN-D4 against ωB97M-V": {"on_each_member's_sign": {"agree": 3, "disagree": 0}, "on_each_pair's_order": {"agree": 2, "disagree": 0, "too_close_to_tell": 1}, "mean_difference": -49.5, "mean_absolute_difference_as_percent_of_the_mean_size": 20.6, "mean_absolute_difference_in_changes_between_members_as_percent_of_their_mean_size": 322.2}, "ωB97M(2) against ωB97M-V": {"on_each_member's_sign": {"agree": 3, "disagree": 0}, "on_each_pair's_order": {"agree": 2, "disagree": 0, "too_close_to_tell": 1}, "mean_difference": 7.97, "mean_absolute_difference_as_percent_of_the_mean_size": 3.3, "mean_absolute_difference_in_changes_between_members_as_percent_of_their_mean_size": 67.9}, "CCSD(T) against ωB97M-V": {"on_each_member's_sign": {"agree": 3, "disagree": 0}, "on_each_pair's_order": {"agree": 2, "disagree": 0, "too_close_to_tell": 1}, "mean_difference": 8.93, "mean_absolute_difference_as_percent_of_the_mean_size": 3.7, "mean_absolute_difference_in_changes_between_members_as_percent_of_their_mean_size": 119.8}}}, {"quantity": "the length of the bond that breaks, in Å", "methods_and_checks": ["Relaxed in PBE0-D3(BJ), in the DFT code. On 33 measured gas-phase bond lengths, PBE0-D3(BJ) is off by a mean of 0.009 Å (0.5%), and passes the marks that were set beforehand."], "members": [{"member": "Sn(NMe2)(OH)3", "PBE0-D3(BJ)": 1.993}, {"member": "Sn(NMe2)3(OH)", "PBE0-D3(BJ)": 2.021}, {"member": "Sn(NMe2)4", "PBE0-D3(BJ)": 2.023}]}]}